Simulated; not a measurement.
{"formula": "ZnIn4P4S", "space_group": "R3m", "property": "core-level shift in X-ray photoemission", "of": {"line": "In 3d", "reference": "indium, in space group 139"}, "method": {"name": "r²SCAN without spin–orbit coupling, with a core electron taken out of one atom in a supercell of 160 atoms, and the valence electrons relaxed (ΔSCF). Our own script subtracts the reference crystal's result", "program": "VASP 6.6.1, with our DFT code and pydefect 0.10.1 for a charged supercell's images", "known_error": "In our tests on 31 lines of mostly covalent crystals with a gap and no oxygen or halogen, it missed the measured shifts by 0.3 eV on average, usually too high, and by about 0.9 in diamond, AlN and ZnS, while in ionic oxides most shifts were about 1 eV too high."}, "notes": ["The hole leaves the supercell charged. The screening part includes a correction of +0.15 eV for its periodic images, with the electrons' permittivity of 8.5 to 8.8 that our DFT code gives in r²SCAN.", "Counted from the valence band's top, as the known error's measurements of such crystals are too, a shift tells as much of that top as of the atom's charge. Counted from the Fermi level, as most spectra are, the line would lie higher by up to that top's real distance from the conduction band. The top is r²SCAN's, whose error differs between kinds of state, so a small shift between two crystals with unlike tops may be the functional's.", "The sites of In are numbered as the structure lists them, and a value without a site is the mean over its atoms.", "A positive shift is a higher binding energy than the reference's. The initial-state part is from the level's depth in the ground state, and the screening part is positive where the hole is screened less well than in the reference. Satellites, vibrations and surfaces are left out.", "The level's depth is from the crystal's own cell, and the screening part from two runs of the supercell with the same settings, with the hole and without. There the hole's atom is a species of its own, and the others may have softer PAW files.", "The reference was calculated at its measured structure."], "caution": "The crystal's structure or ground state is in some doubt; see the notes after the results.", "values": {"binding_energy_from_the_valence_band_top_eV": 443.98, "binding_energy_shift_eV": 0.08, "initial_state_part_eV": -0.59, "screening_part_eV": 0.67, "binding_energy_from_the_valence_band_top_by_site_eV": {"In1": 444.08, "In2": 443.64, "In3": 444.33, "In4": 443.87}, "binding_energy_shift_by_site_eV": {"In1": 0.18, "In2": -0.25, "In3": 0.43, "In4": -0.03}, "initial_state_part_by_site_eV": {"In1": -0.48, "In2": -0.92, "In3": -0.29, "In4": -0.69}, "screening_part_by_site_eV": {"In1": 0.66, "In2": 0.67, "In3": 0.71, "In4": 0.66}, "counted_from": "the valence band's top", "reference_counted_from": "the Fermi level"}, "structure": {"cell": {"a": 4.113, "c": 50.026}, "sites": [["Zn", "3a", 0, 0, 0], ["In", "3a", 0, 0, 0.2001], ["In", "3a", 0, 0, 0.3966], ["In", "3a", 0, 0, 0.6015], ["In", "3a", 0, 0, 0.7983], ["P", "3a", 0, 0, 0.0461], ["P", "3a", 0, 0, 0.2513], ["P", "3a", 0, 0, 0.4478], ["P", "3a", 0, 0, 0.8495], ["S", "3a", 0, 0, 0.6516]], "relaxed_in": "r²SCAN+rVV10", "starting_structure": "a calculated one, made by putting other elements into a structure from the Materials Project or the Crystallography Open Database and relaxing it with the learned potential PET-OMat"}, "ground_state": {"method": "r²SCAN+rVV10", "program": "our DFT code", "energy_above_hull_meV_per_atom": 38, "magnetic_order": "none"}, "notes_on_the_results": {"notes": ["The remaining notes are on the crystal's structure and ground state.", "At its size, the gap in r²SCAN+rVV10 is typically 20 to 40% too narrow, by our tests, and can be under half the real one."]}, "run_times": {"this_property": ["Our DFT code, r²SCAN DFPT permittivity and Born charges with their ground state (10 atoms, 169 k-points, 675-point k-mesh for the density and further k-points of its own for the field's response): 91 s on 16 vCPUs (AMD EPYC).", "pydefect, image-charge correction: 3 s on 4 vCPUs (AMD EPYC).", "Its runs, timed or not, include those on its reference."]}}